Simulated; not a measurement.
{"film": "Ru", "face": "Ru(10-11)", "precursor": "Ru(Me-amd)2(CO)2", "co_reactants": ["O3"], "abbreviations": {"HMe-amd": "N,N'-dimethylacetamidine, C4H10N2", "Me-amd": "N,N'-dimethylacetamidinate, C4H9N2"}, "about": "A calculated cycle of thermal atomic layer deposition (ALD), in growth on one face of the film itself, so it says nothing of nucleation on another material. Its values are calculated, and use a measurement only where they say so. The precursor and the process may never have been tried, and volatility wasn't calculated. * marks an adsorbed species, (g) a gas and (s) a solid. Formulas show which atoms are joined, and no multiple bonds.", "caveat": "In rev-vdW-DF2's tests of this slab with Cl, CO and an adatom, a finer k-mesh than the energies' moved an energy of adsorption by up to 0.02 eV (1.0%), a wider cell (where the site was the same) by 0.008 eV (0.4%), and more held layers by 0.09 eV (4.8%), where the percentages are of those energies' mean size.", "series": ["Thermal ALD on Ru(10-11) with O3, in which the metal's precursor changes", "Thermal ALD on Ru(10-11) from Ru(Me-amd)2(CO)2, in which the co-reactant changes", "Thermal ALD from Ru(Me-amd)2(CO)2 and O3, in which the film or its face changes"], "conditions": "Ru(Me-amd)2(CO)2 at 10 Pa for 2 s, then O3 at 100 Pa for 10 s, each followed by 5 s in vacuum.", "method": {"slab": "The slab was cut from the crystal at rev-vdW-DF2's lattice (a = 2.711, c = 4.276 Å), and is 6.5 Å thick, with its lowest 50% of atoms held. In rev-vdW-DF2 its surface energy is 10% above that of the lowest face that was tried, (0001).", "dft": "Plane-wave PAW DFT in our DFT code. Each adsorbed fragment and each step was calculated alone on a slab about 11 to 14 Å wide. Learned potentials proposed poses and paths, and rev-vdW-DF2 gave the structures and the adsorbates' harmonic vibrations. r²SCAN+rVV10, optB88-vdW and RPBE are single points on those. optB88-vdW is close kin to rev-vdW-DF2, so their agreement shows little. RPBE has no dispersion, and can leave a molecule unbound on those structures, which acts as a false barrier to its landing, so its kinetics means little for bulky precursors.", "network": "The steps were listed by rule: the loss of each ligand, the scissions of small fragments, chosen transfers of H and of ligands, and the ways to volatile products. A step outside that list may be faster. A metal complex or silane that any of our cycles doses is taken only in the pose in which it lands, even where a step makes it on the face. Some have a form that is lower by 0.2 to about 2 eV, so such a step can be far too slow. A larger ligand breaks down only by the one or two routes that a rough search with the learned potential PET-MAD found easiest, and takes H in one order. That choice matters: for one Ru precursor, adding other cycles' carbon fragments cut the growth 7 to 600 times, and the precursor's own deposition thousands of times.", "rates": "Harmonic transition-state theory, on the adsorbates' own modes less a saddle's lowest, with those under 50 cm⁻¹ raised to that, and ideal gases with their full entropy. There's no tunnelling, and equivalent paths count once. Diffusion and a molecule's landing in its adsorbed state are assumed to have no barrier. An atom joins or leaves a solid, with no barrier, as a bare adatom. On a flat face a lone one usually lies well above the solid, so the last ligand may leave more easily at a real step or island. A metal atom can also do so with one of the face's O, as at a kink, and in a further run with one halogen. Either can give etching, which may or may not be real. Where DFT's layers of a compound film's own elements, or of Al or Zn, gather into islands, atoms also pass straight between those and the solids, which can speed etching as well as growth, though a step's values are a lone adatom's. Other atoms first have to leave theirs.", "simulation": "Our own mean-field rate equations, with 15 sites a nm² and nothing fitted to measurements, ran from the clean face for up to 100 cycles. Residues can go on building up for thousands, so even a growth that isn't marked as still changing may later fall, or stop. By-products never return, one with a metal, Si or B but no C or H leaves no faster than its vapour pressure in that functional allows (where it isn't also a reactant, and the calculated solids and 100 Pa of O2 can make it up; RPBE's is often many powers of ten above the others', and can give false etching), and the face keeps its structure. In a cycle, residues stay on top and block the face, and a solid that their chemical potentials favour is only noted. The precursor was also run by itself, on the steps that all its cycles on this face share, and once more with its metal's carbides, nitrides, oxides and phosphides free to grow and one atomic layer of the film within reach. Any carbon of its own can also become graphite, with no barrier, in a third such run, and in no other. In those three its own O, and its N except on a nitride, are crowded as its other fragments are. No other solid has a surface of its own, so the model can miss the growth of an oxide that ends a real window. The cycles ended sooner only where they repeated exactly, or were very slow to integrate. Any others are marked as still changing if their deposit varied by over 5% plus 0.005 atoms a nm² in the last 30, unless they swing. A swing's mean can depend on the time steps. Bare foreign adatoms that are under 1e-20 a site name no solid, unless the face also holds islands of them, or bare carbon chains.", "crowding": "A fragment's binding weakens as in DFT's layers of it, or of one with the same two or more atoms other than H, and steeply beyond the densest, which a small cell can make too sharp for a large ligand. Any other, and NH3, is raised by the layer's spreading pressure times its van der Waals footprint, and if it's volatile by at most its binding. Any attraction in DFT's layers is left out, unless single atoms gather into islands. A gas with a calculated vapour pressure counts as volatile above 1e-4 Pa, a sharp switch that can itself start or stop the growth. Only this cycle's own layers lend their curves, so another cycle on this face may crowd the same fragment differently. A molecule that may lie on top of the layer takes almost no room, so one that evaporates slowly can pile up past a layer. A metal complex's saddle is raised as its reactants are, and any other by the mean of its two sides. There are no hydrogen bonds between unlike species, so NH3 and H2O are hindered too much. In 5678 of our rev-vdW-DF2 calculations of a fragment or a saddle in a layer of another, made after this rule was chosen, the mean rise was 0.52 eV, and 0.80 eV by this rule, whose mean error was 0.50 eV (77% of the rises' mean size). 40% of those layers were of O, CO, Cl or F, and 75% on pure metals. A full layer can jam, since a step's products need their whole size in it, which can give a false lack of growth. Growth can be very sensitive to those sizes: making one residue 7% smaller cut one cycle's a hundredfold, and giving fragments that differ only in H their own sizes, in place of one, moved some onsets by over 200 K, in several functionals alike. The model also assumes that H crowds only H, that bare metal atoms crowd only each other, that a co-reactant's own O, N, halogen, Si, B, Al or Zn species crowd only each other (but for O beside a halide or oxide precursor), and that all the rest crowd each other. In DFT's layers those groups do crowd each other. The assumption stands in for a real layer's defects and for reactions on top of it, so the groups' amounts can add up to more than a real face holds. One further run has a single group. Where a layer was calculated in two cells, and its lone fragment binds more strongly in the wider one than in the narrower, that gain is left out, as is any smaller repulsion. Here an adsorbed metal atom with two or more O and nothing else is crowded as those O are, since by its footprint it would take the place of a layer of O. DFT's few cells of such oxides among O crowd them less than that, so their escape may be underestimated."}, "checks_against_measurements": ["This model missed our pass mark against published processes (70% of each outcome right, and temperatures within 50 K, better than guessing their median and 75% in order). So did an earlier version, whose cases guided its changes. It ran at its own doses, on flat faces, and is fitted to no case, but wasn't built blind to any. Growth counted, self-limited or not, at any temperature that the paper tried, unless one foreign solid stayed favoured. The figures are rev-vdW-DF2's. Its new cases are too few for a pass. Of 6 processes that grew the metal, it grew it in 3, but all of those are just old cases with one more dose. In 6 that grew an oxide or a nitride, it grew no metal, but nothing else either. For 7 precursors, its temperatures of decomposition were a mean 219 K from the published ones (42% of the absolute temperature; +162 K with its sign), or 120 K (23%; +40 K) if their carbon can become graphite, against 85 K for guessing their median. Many of the published ones are only upper bounds, and one is disputed. On the old cases, which are no test of the changes, it grew the metal in 19 of the 24 that did (RPBE in 4, and rev-vdW-DF2 in 2 if every adsorbate crowds every other), and wrongly in 3 of the 11 that didn't. It was off by 78 K (16%; +58 K) in 18 lowest reported temperatures of growth, against 47 K for guessing, and by 267 K (50%; +255 K) in 8 of decomposition, or 126 K (24%; +37 K) with graphite, against 86 K. Temperatures outside 50 to 650 °C count as those ends, and without graphite 9 of the 15 precursors didn't decompose below 650 °C. Most of the processes that grew the metal burn the ligands of Ru, Rh or Ir, and none confirms the model's growth from a chloride, or of a silicide or an aluminide.", "The model also missed our pass mark on published processes for Co, Cu, Ni, Pt, W and four nitrides, with no silicide or aluminide among them. They were listed beforehand, but the model was then changed after runs on closely related cycles, and a few weren't calculated. In rev-vdW-DF2 it grew the metal in 13 of 15 that did (7 if every adsorbate crowds every other, and 4 in RPBE), though two of those were only a Cu precursor's own decomposition. The count stayed at 13 until more of nitrogen's steps were added, which made it 14, but that came after these results had been seen, so the gain is no test. It grew the metal in just 2 of 12 more that had been set aside as poorer tests. It grew a conducting nitride in 2 of 10 that did, and only from 450 °C. Of 28 that gave an oxide, another nitride or nothing, it wrongly grew the conductor in 11 (4 with that crowding), and nothing in 14. With O₂ or O₃ as the only co-reactant, all 12 processes of Co, Cu, Ni and W really gave oxides, but it gave the metal in 7. It was off by a mean 122 K (23% of the absolute temperature; +89 K with its sign) in 11 lowest reported temperatures of growth, most of all on the nitrides, against 79 K for guessing their median. In 11 temperatures of decomposition, many only bounds and none on Cu or Ni, it was off by 264 K (51%; +264 K), or 135 K (26%; +84 K) with graphite, against 66 K. Those figures count as 650 °C the 2 that didn't grow below that, and the 7 that didn't decompose (1 with graphite).", "Against the tabulated enthalpies of 26 whole reactions of 12 precursors (halides, carbonyls and RuO₄), for each molecule of precursor, the mean absolute error was 1.57 eV (47% of the mean size) in rev-vdW-DF2, 1.59 (47%) in r²SCAN+rVV10, 1.94 (57%) in optB88-vdW and 1.76 (52%) in RPBE. Every one was too far uphill in every method, so the methods' spread doesn't show this error. VASP repeated three of them in all but RPBE, and was a further 0.05 to 0.36 eV uphill (2% to 13% of the error). In rev-vdW-DF2, 93 differences between them of over 0.3 eV (5.1 on average) were 15% off, and 95% had the right sign. So rev-vdW-DF2 missed our pass mark (0.5 eV and 15%). For 3 that burn two precursors' ligands, the mean absolute error was 5.53 eV (8.9% of the mean size) in rev-vdW-DF2, 4.46 (7.1%) in r²SCAN+rVV10, 5.67 (9.1%) in optB88-vdW and 4.88 (7.8%) in RPBE. So rev-vdW-DF2 missed our pass mark (the same).", "Against 15 barriers of small molecules on Ru, Rh, Ir and NiAl, derived from measurements (three are those of functionals that match molecular beams, one of them RPBE), the mean absolute error was 0.41 eV (46% of the mean size) in rev-vdW-DF2, 0.50 (55%) in r²SCAN+rVV10, 0.35 (39%) in optB88-vdW and 0.16 (18%) in RPBE. On average rev-vdW-DF2 put the 7 from the gas 0.56 eV (77%) too low, the 5 splittings on the surface 0.29 eV (31%) too low and the 3 recombinations 0.28 eV (22%) too high. In rev-vdW-DF2, 29 differences between them of over 0.2 eV (0.87 on average) were 58% off, and 86% had the right sign. So rev-vdW-DF2 missed our pass mark (0.2 eV and 25%, with differences under 50% off and 85% right in sign). RPBE met it. Trends between faces are barely tested. No measured case had a halogen, a precursor or a large ligand, or was on Mo or a silicide.", "Against 9 binding energies of H, O and small molecules on Ru, Rh and Ir, derived from measurements, the mean absolute error was 0.33 eV (29% of the mean size) in rev-vdW-DF2, 0.49 (43%) in r²SCAN+rVV10, 0.33 (29%) in optB88-vdW and 0.29 (25%) in RPBE. In rev-vdW-DF2, all of them were too strong. RPBE's error is mostly that of NH₃ and two alkanes, which it binds too weakly or not at all. In rev-vdW-DF2, 7 differences between them of over 0.2 eV (0.61 on average) were 25% off, and 100% had the right sign. So rev-vdW-DF2 missed our pass mark (0.2 eV and 25%, with differences under 50% off and 85% right in sign). Trends between faces are barely tested. No measured case had a halogen, a precursor or a large ligand, or was on Mo or a compound."], "this_network": {"fragments": 101, "steps": {"with a saddle": 190, "with no saddle on their lowest proposed path": 4, "with an estimated top": 2, "left out for want of a value": 1}, "layers": 17, "left_out": ["Ru(Me-amd)2* + O* → Ru(Me-amd)* + CH3NC(CH3)(O)NCH3*"]}, "how_steps_are_given": "Each functional's list is the reaction energy and the barrier (electronic, in eV), and log10 of the rate constant per second at 200, 300 and 400 °C. All are for the bare face, and count from reactants that lie apart, so crowding changes them. A rate is the constant times each reactant's coverage, and a landing's is for one site at its dose's pressure. The bonds and the prefactor are rev-vdW-DF2's, and the prefactor goes with the electronic barrier at 300 °C. The lists of fastest steps rank only scissions, chosen transfers and desorption, and not additions or most other reverse steps, which may be faster.", "cycle": {"simulation": "rev-vdW-DF2's at 325 °C", "outcome": "self-limited growth", "its last cycle's balance for each Ru atom, to two figures, without traces but with side reactions, which an endless supply of gas can make huge": "Ru(Me-amd)2(CO)2(g) + 2.7e+06 O3(g) → Ru(s) + 3 CO2(g) + 4 HCN(g) + 3 CO(g) + 6.8 H2(g) + 4.1e+06 O2(g) + 0.2 H2O(g)", "route": "One closed route along that cycle's net flows, for one unit of Ru. Others run beside it, so its net reaction needn't be the balance.", "net": {"reaction": "Ru(Me-amd)2(CO)2(g) + 10/3 O3(g) → Ru(s) + 6 CO2(g) + 4 HCN(g) + 7 H2(g)", "electronic energy, and free energy at 200, 300 and 400 °C with each gas at 1 bar, in eV": {"rev-vdW-DF2": [-17.03, -26.52, -28.17, -29.83], "r²SCAN+rVV10": [-17.49, -26.98, -28.63, -30.28], "optB88-vdW": [-17.46, -26.94, -28.59, -30.25], "RPBE": [-18.87, -28.36, -30.01, -31.66]}, "agreement": "The functionals agree on the sign at 300 °C, where they differ by up to 1.84 eV, or 6% of its mean size.", "by_other_methods": {"about": "Enthalpy at 298 K, partly from measurement. The gases and the solid's free atoms are in each method, in Gaussians, with rev-vdW-DF2's vibrations. The atoms condense by their elements' measured enthalpies of sublimation (CRC Handbook, 2000), and a compound forms from its elements in rev-vdW-DF2. It has no spin–orbit coupling, whose lowering of a heavy atom would put deposition further downhill. No rate or simulation uses it. Against the tabulated enthalpies of 12 reductions of gaseous halides and oxides by H₂, the mean absolute error was 0.46 eV (20% of the mean size) in ωB97M-V, 0.55 (23%) in ωB97M(2) and 0.35 (15%) in CCSD(T). So ωB97M-V missed our pass mark (0.5 eV and 15%). On the 26 reactions by which the slabs' methods were checked, the mean absolute error was 0.72 eV (21% of the mean size) in ωB97M-V, 0.85 (25%) in ωB97M(2) and 0.32 (9.4%) in CCSD(T). On the 3 that burn ligands, the mean absolute error was 1.68 eV (2.7% of the mean size) in ωB97M-V, 1.68 (2.7%) in ωB97M(2) and 0.32 (2.1%) in CCSD(T) (on the 1 that gave a value). No scored case had Rh or Ir.", "enthalpy_at_25_°C_eV": {"CCSD(T)": -21.27, "ωB97M-V": -21.95, "ωB97M(2)": -21.56}}}, "doses": [{"dose": "Ru(Me-amd)2(CO)2", "sum": "Ru(Me-amd)2(CO)2(g) + 2 O* → Ru(s) + 2 CO2(g) + 4 HCN(g) + 7 H2(g) + 2 C2*", "steps": [{"step": "Ru(Me-amd)2(CO)2(g) → Ru(Me-amd)2(CO)2*", "rev-vdW-DF2": [-5.37, 0.0, 3.6, 3.6, 3.6], "r²SCAN+rVV10": [-6.16, 0.0, 3.6, 3.6, 3.6], "optB88-vdW": [-5.21, 0.0, 3.6, 3.6, 3.6], "RPBE": [-1.3, 0.0, 3.6, 3.5, 1.8]}, {"step": "Ru(Me-amd)2(CO)2* → Ru(Me-amd)2(CO)* + CO*", "note": "Its lowest proposed path had no saddle. Any further barrier is the height of a pose on that path over the lowest one.", "rev-vdW-DF2": [-0.94, 0.0, 13.0, 13.1, 13.1], "r²SCAN+rVV10": [-0.96, 0.0, 13.0, 13.1, 13.1], "optB88-vdW": [-0.87, 0.0, 13.0, 13.1, 13.1], "RPBE": [-1.05, 0.0, 13.0, 13.1, 13.1], "log10_prefactor": 13.1}, {"step": "Ru(Me-amd)2(CO)* → Ru(Me-amd)2* + CO*", "rev-vdW-DF2": [-0.59, 0.25, 10.6, 11.1, 11.4], "r²SCAN+rVV10": [-0.57, 0.25, 10.6, 11.1, 11.4], "optB88-vdW": [-0.44, 0.26, 10.6, 11.0, 11.4], "RPBE": [-0.38, 0.22, 10.9, 11.3, 11.6], "bonds_at_the_saddle": "Ru–C 2.80 Å", "log10_prefactor": 13.3}, {"step": "Ru(Me-amd)2* → Ru(CH3NC(CH3)NCH2)(Me-amd)* + H*", "rev-vdW-DF2": [-0.36, 0.68, 7.2, 8.2, 9.0], "r²SCAN+rVV10": [-0.44, 0.68, 7.2, 8.2, 9.0], "optB88-vdW": [-0.24, 0.75, 6.5, 7.6, 8.5], "RPBE": [-0.21, 0.77, 6.2, 7.4, 8.3], "bonds_at_the_saddle": "C–H 1.54 Å", "log10_prefactor": 14.2}, {"step": "Ru(CH3NC(CH3)NCH2)(Me-amd)* → Ru(Me-amd)* + CH3NC(CH3)NCH2*", "rev-vdW-DF2": [0.07, 1.18, 2.1, 4.3, 5.9], "r²SCAN+rVV10": [0.06, 1.28, 1.1, 3.5, 5.2], "optB88-vdW": [0.03, 1.09, 3.1, 5.1, 6.6], "RPBE": [-0.27, 0.91, 5.0, 6.8, 8.0], "bonds_at_the_saddle": "Ru–N 3.27 Å", "log10_prefactor": 14.7}, {"step": "Ru(Me-amd)* → Ru(CH3NC(CH2)NCH3)* + H*", "rev-vdW-DF2": [-0.35, 0.37, 10.3, 10.8, 11.1], "r²SCAN+rVV10": [-0.39, 0.39, 10.1, 10.6, 11.0], "optB88-vdW": [0.43, 9.7, 10.3, 10.7], "RPBE": [-0.34, 0.39, 10.2, 10.7, 11.0], "bonds_at_the_saddle": "C–H 1.45 Å", "log10_prefactor": 14.1}, {"step": "Ru(CH3NC(CH2)NCH3)* → Ru* + CH3NC(CH2)NCH3*", "rev-vdW-DF2": [-0.17, 0.76, 5.3, 6.7, 7.6], "r²SCAN+rVV10": [-0.16, 0.8, 4.8, 6.3, 7.3], "optB88-vdW": [-0.11, 0.8, 4.8, 6.3, 7.3], "RPBE": [-0.09, 0.89, 3.9, 5.5, 6.6], "bonds_at_the_saddle": "Ru–N 2.61 Å", "log10_prefactor": 13.3}, {"step": "CH3NC(CH2)NCH3* → CH3NC(CH2)NCH2* + H*", "rev-vdW-DF2": [-0.21, 0.6, 7.8, 8.7, 9.3], "r²SCAN+rVV10": [-0.27, 0.56, 8.2, 9.0, 9.6], "optB88-vdW": [-0.15, 0.7, 6.7, 7.8, 8.6], "RPBE": [-0.12, 0.73, 6.5, 7.6, 8.4], "bonds_at_the_saddle": "C–H 1.52 Å", "log10_prefactor": 14.0}, {"step": "CH3NC(CH2)NCH2* → CH3NC(CH2)NCH* + H*", "rev-vdW-DF2": [-0.29, 0.47, 9.6, 10.2, 10.7], "r²SCAN+rVV10": [-0.44, 0.42, 10.1, 10.6, 11.0], "optB88-vdW": [-0.18, 0.56, 8.6, 9.4, 10.0], "RPBE": [-0.23, 0.55, 8.6, 9.4, 10.0], "bonds_at_the_saddle": "C–H 1.66 Å", "log10_prefactor": 14.3}, {"step": "CH3NC(CH3)NCH2* → CH3NC(CH3)NCH* + H*", "rev-vdW-DF2": [-0.56, 0.24, 11.1, 11.4, 11.7], "r²SCAN+rVV10": [-0.62, 0.26, 11.0, 11.3, 11.6], "optB88-vdW": [-0.52, 0.27, 10.8, 11.2, 11.5], "RPBE": [-0.54, 0.25, 11.1, 11.4, 11.6], "bonds_at_the_saddle": "C–H 1.56 Å", "log10_prefactor": 13.6}, {"step": "CH3NC(CH2)NCH* → CH3NCCH2* + HCN*", "rev-vdW-DF2": [-0.98, 0.51, 8.6, 9.5, 10.1], "r²SCAN+rVV10": [-0.99, 0.63, 7.4, 8.5, 9.3], "optB88-vdW": [-0.99, 0.51, 8.7, 9.5, 10.2], "RPBE": [-0.98, 0.52, 8.6, 9.5, 10.1], "bonds_at_the_saddle": "N–C 1.83 Å", "log10_prefactor": 14.0}, {"step": "CH3NC(CH3)NCH* → CH3CNCH3* + HCN*", "rev-vdW-DF2": [-0.47, 0.59, 6.9, 7.9, 8.6], "r²SCAN+rVV10": [-0.55, 0.57, 7.1, 8.1, 8.7], "optB88-vdW": [-0.42, 0.65, 6.3, 7.3, 8.1], "RPBE": [-0.24, 0.83, 4.3, 5.7, 6.8], "bonds_at_the_saddle": "N–C 1.92 Å", "log10_prefactor": 13.1}, {"step": "CH3CNCH3* → CH3NCCH2* + H*", "rev-vdW-DF2": [-0.29, 0.42, 9.5, 10.1, 10.5], "r²SCAN+rVV10": [-0.4, 0.39, 9.9, 10.4, 10.8], "optB88-vdW": [-0.2, 0.51, 8.6, 9.3, 9.9], "RPBE": [-0.13, 0.53, 8.4, 9.2, 9.7], "bonds_at_the_saddle": "C–H 1.58 Å", "log10_prefactor": 13.8}, {"step": "CH3NCCH2* → CH3NCCH* + H*", "times": "2", "rev-vdW-DF2": [-0.29, 0.45, 9.8, 10.4, 10.8], "r²SCAN+rVV10": [-0.4, 0.45, 9.8, 10.4, 10.8], "optB88-vdW": [-0.14, 0.56, 8.6, 9.4, 10.0], "RPBE": [-0.2, 0.51, 9.2, 9.9, 10.4], "bonds_at_the_saddle": "C–H 1.57 Å", "log10_prefactor": 14.4}, {"step": "CH3NCCH* → CH2NCCH* + H*", "times": "2", "rev-vdW-DF2": [-0.01, 0.74, 6.0, 7.1, 8.0], "r²SCAN+rVV10": [-0.06, 0.73, 6.1, 7.2, 8.0], "optB88-vdW": [0.05, 0.8, 5.4, 6.6, 7.5], "RPBE": [0.15, 0.87, 4.6, 6.0, 7.0], "bonds_at_the_saddle": "C–H 1.53 Å", "log10_prefactor": 13.6}, {"step": "CH2NCCH* → CHCNCH* + H*", "times": "2", "rev-vdW-DF2": [0.11, 0.74, 7.0, 8.1, 8.9], "r²SCAN+rVV10": [0.0, 0.72, 7.2, 8.3, 9.1], "optB88-vdW": [0.18, 0.77, 6.6, 7.8, 8.6], "RPBE": [0.17, 0.72, 7.1, 8.2, 9.0], "bonds_at_the_saddle": "C–H 1.58 Å", "log10_prefactor": 14.6}, {"step": "CHCNCH* → CHNC* + CH*", "times": "2", "rev-vdW-DF2": [-0.91, 0.69, 6.1, 7.4, 8.2], "r²SCAN+rVV10": [-1.01, 0.7, 6.0, 7.3, 8.2], "optB88-vdW": [-0.78, 0.78, 5.2, 6.6, 7.6], "RPBE": [-0.79, 0.66, 6.4, 7.6, 8.5], "bonds_at_the_saddle": "C–C 1.84 Å", "log10_prefactor": 13.4}, {"step": "CHNC* → CN* + CH*", "times": "2", "rev-vdW-DF2": [-1.52, 0.33, 9.9, 10.5, 10.9], "r²SCAN+rVV10": [-1.68, 0.32, 10.0, 10.6, 11.0], "optB88-vdW": [-1.51, 0.32, 10.0, 10.6, 11.0], "RPBE": [-1.55, 0.3, 10.3, 10.8, 11.2], "bonds_at_the_saddle": "N–C 1.83 Å", "log10_prefactor": 13.4}, {"step": "CO* + O* → CO2*", "times": "2", "rev-vdW-DF2": [1.28, 1.52, -3.3, -0.5, 1.5], "r²SCAN+rVV10": [1.24, 1.58, -4.0, -1.0, 1.0], "optB88-vdW": [1.27, 1.46, -2.7, 0.1, 2.0], "RPBE": [1.4, 1.51, -3.2, -0.4, 1.6], "bonds_at_the_saddle": "C–O 1.68 Å", "log10_prefactor": 12.9}, {"step": "CO2* → CO2(g)", "times": "2", "rev-vdW-DF2": [0.86, 0.86, 7.4, 9.0, 10.1], "r²SCAN+rVV10": [1.14, 1.14, 4.4, 6.5, 8.0], "optB88-vdW": [0.79, 0.79, 8.1, 9.6, 10.6], "RPBE": [-0.15, 0.0, 13.0, 13.1, 13.1], "log10_prefactor": 16.5}, {"step": "CH* → C* + H*", "times": "2", "rev-vdW-DF2": [-0.12, 0.9, 5.1, 6.6, 7.6], "r²SCAN+rVV10": [-0.23, 0.88, 5.3, 6.8, 7.8], "optB88-vdW": [-0.03, 1.01, 4.0, 5.7, 6.8], "RPBE": [-0.03, 0.97, 4.4, 6.0, 7.1], "bonds_at_the_saddle": "C–H 1.47 Å", "log10_prefactor": 14.5}, {"step": "CH* + C* → CHC*", "times": "2", "rev-vdW-DF2": [1.05, 1.58, -3.8, -0.8, 1.3], "r²SCAN+rVV10": [1.2, 1.72, -5.2, -2.0, 0.2], "optB88-vdW": [0.97, 1.55, -3.5, -0.6, 1.4], "RPBE": [0.96, 1.52, -3.1, -0.3, 1.7], "bonds_at_the_saddle": "C–C 1.92 Å", "log10_prefactor": 13.1}, {"step": "CHC* → C2* + H*", "times": "2", "rev-vdW-DF2": [0.4, 1.44, -0.4, 2.0, 3.7], "r²SCAN+rVV10": [1.44, -0.4, 2.0, 3.7], "optB88-vdW": [0.47, 1.51, -1.2, 1.3, 3.1], "RPBE": [0.49, 1.49, -1.0, 1.5, 3.3], "bonds_at_the_saddle": "C–H 1.46 Å", "log10_prefactor": 14.6}, {"step": "CN* + H* → HCN*", "times": "2", "rev-vdW-DF2": [0.34, 0.84, 4.1, 5.6, 6.8], "r²SCAN+rVV10": [0.49, 0.92, 3.2, 5.0, 6.2], "optB88-vdW": [0.28, 0.84, 4.1, 5.7, 6.8], "RPBE": [0.34, 0.85, 4.0, 5.6, 6.7], "bonds_at_the_saddle": "C–H 1.44 Å", "log10_prefactor": 13.0}, {"step": "HCN* → HCN(g)", "times": "4", "rev-vdW-DF2": [2.44, 2.44, -8.7, -4.2, -1.1], "r²SCAN+rVV10": [2.66, 2.66, -11.1, -6.2, -2.8], "optB88-vdW": [2.3, 2.3, -7.2, -3.0, 0.0], "RPBE": [1.6, 1.6, 0.3, 3.2, 5.2], "log10_prefactor": 17.2}, {"step": "2 H* → H2*, with no saddle by assumption", "times": "7", "note": "Many starts of H2* fell apart as they relaxed on the learned potential PET-MAD, so the simulation lets it split and rejoin with no saddle, beside any path that has one. DFT didn't test that.", "reaction_energy_eV": {"rev-vdW-DF2": 0.81, "r²SCAN+rVV10": 0.92, "optB88-vdW": 0.74, "RPBE": 0.74}}, {"step": "H2* → H2(g)", "times": "7", "rev-vdW-DF2": [0.53, 0.53, 9.0, 9.9, 10.5], "r²SCAN+rVV10": [0.68, 0.68, 7.4, 8.6, 9.4], "optB88-vdW": [0.47, 0.47, 9.6, 10.4, 10.9], "RPBE": [0.32, 0.32, 11.3, 11.8, 12.1], "log10_prefactor": 14.6}, {"step": "Ru* → Ru(s)", "reaction_energy_eV": {"rev-vdW-DF2": -0.82, "r²SCAN+rVV10": -0.86, "optB88-vdW": -0.75, "RPBE": -0.7}}]}, {"dose": "O3", "sum": "10/3 O3(g) + 2 C2* → 4 CO2(g) + 2 O*", "steps": [{"step": "O3(g) → 3 O*", "times": "10/3", "note": "No minimum was found for O3*, whose pieces stand for it.", "rev-vdW-DF2": [-10.74, 0.0, 5.1, 5.0, 5.0], "r²SCAN+rVV10": [-11.52, 0.0, 5.1, 5.0, 5.0], "optB88-vdW": [-10.78, 0.0, 5.1, 5.0, 5.0], "RPBE": [-9.54, 0.0, 5.1, 5.0, 5.0]}, {"step": "C2* + O* → CCO*", "times": "2", "rev-vdW-DF2": [0.18, 1.66, -4.6, -1.5, 0.6], "r²SCAN+rVV10": [0.36, 1.82, -6.3, -2.9, -0.6], "optB88-vdW": [0.07, 1.6, -3.9, -1.0, 1.1], "RPBE": [-0.18, 1.67, -4.7, -1.6, 0.6], "bonds_at_the_saddle": "C–O 1.85 Å", "log10_prefactor": 13.1}, {"step": "CCO* → CO* + C*", "times": "2", "rev-vdW-DF2": [-0.98, 0.49, 8.1, 8.9, 9.5], "r²SCAN+rVV10": [-1.14, 0.44, 8.6, 9.3, 9.8], "optB88-vdW": [-0.84, 0.61, 6.8, 7.8, 8.6], "RPBE": [-0.78, 0.59, 7.0, 8.0, 8.7], "bonds_at_the_saddle": "C–C 1.67 Å", "log10_prefactor": 13.2}, {"step": "C* + O* → CO*", "times": "2", "rev-vdW-DF2": [0.78, 2.29, -10.9, -6.7, -3.7], "r²SCAN+rVV10": [0.95, 2.45, -12.6, -8.1, -4.9], "optB88-vdW": [0.69, 2.28, -10.8, -6.6, -3.6], "RPBE": [0.52, 2.25, -10.5, -6.4, -3.4], "bonds_at_the_saddle": "C–O 1.76 Å", "log10_prefactor": 13.4}, {"step": "CO* + O* → CO2*", "times": "4", "values": "as above"}, {"step": "CO2* → CO2(g)", "times": "4", "values": "as above"}]}]}, "competing_reactions": {"fastest_steps_of_each_reactant_and_ligand": {"Ru(Me-amd)2(CO)2*": [{"step": "Ru(Me-amd)2(CO)2* → Ru(Me-amd)2(CO)* + CO*", "values": "as above"}, {"step": "Ru(Me-amd)2(CO)2* → Ru(CH3NC(CH2)NCH3)(Me-amd)(CO)2* + H*", "rev-vdW-DF2": [-0.53, 11.3, 11.6, 11.9], "r²SCAN+rVV10": [-0.73, 0.27, 11.7, 12.0, 12.2], "optB88-vdW": [-0.32, 0.41, 10.2, 10.7, 11.1], "RPBE": [-0.1, 0.39, 10.4, 10.9, 11.3], "bonds_at_the_saddle": "C–H 1.40 Å", "log10_prefactor": 14.4}, {"step": "Ru(Me-amd)2(CO)2* → Ru(Me-amd)(CO)2* + Me-amd*", "rev-vdW-DF2": [-1.23, 0.22, 11.0, 11.4, 11.7], "r²SCAN+rVV10": [-1.27, 0.21, 11.2, 11.5, 11.8], "optB88-vdW": [-1.12, 0.23, 11.0, 11.4, 11.7], "RPBE": [-1.43, 0.18, 11.5, 11.8, 12.0], "bonds_at_the_saddle": "Ru–N 2.71 Å", "log10_prefactor": 13.4}, {"step": "Ru(Me-amd)2(CO)2* → Ru(Me-amd)2(CO)2(g)", "rev-vdW-DF2": [5.37, 5.37, -32.7, -22.6, -15.6], "r²SCAN+rVV10": [6.16, 6.16, -41.1, -29.6, -21.5], "optB88-vdW": [5.21, 5.21, -31.0, -21.2, -14.4], "RPBE": [1.3, 1.3, 10.7, 13.1, 13.1], "log10_prefactor": 24.6}], "Me-amd*": [{"step": "Me-amd* → CH3NC(CH2)NCH3* + H*", "rev-vdW-DF2": [-0.18, 0.63, 7.6, 8.5, 9.1], "r²SCAN+rVV10": [-0.24, 0.64, 7.5, 8.4, 9.1], "optB88-vdW": [-0.06, 0.76, 6.3, 7.4, 8.2], "RPBE": [0.03, 0.82, 5.6, 6.9, 7.8], "bonds_at_the_saddle": "C–H 1.42 Å", "log10_prefactor": 14.1}, {"step": "Me-amd* → CH3NC(CH3)NCH2* + H*", "rev-vdW-DF2": [-0.33, 0.66, 7.1, 8.1, 8.8], "r²SCAN+rVV10": [-0.37, 0.66, 7.1, 8.1, 8.8], "optB88-vdW": [-0.25, 0.76, 6.0, 7.2, 8.1], "RPBE": [-0.38, 0.79, 5.7, 6.9, 7.8], "bonds_at_the_saddle": "C–H 1.46 Å", "log10_prefactor": 13.9}, {"step": "Me-amd* + O* → CH3NC(CH2)NCH3* + OH*", "rev-vdW-DF2": [0.41, 1.31, -0.3, 1.9, 3.5], "r²SCAN+rVV10": [0.37, 1.31, -0.3, 1.9, 3.5], "optB88-vdW": [0.49, 1.28, 0.0, 2.2, 3.7], "RPBE": [0.63, 1.45, -1.9, 0.6, 2.4], "bonds_at_the_saddle": "C–H 1.52 Å, H–O 1.14 Å", "log10_prefactor": 13.4}], "CO*": [{"step": "CO* → C* + O*", "rev-vdW-DF2": [-0.78, 1.51, -3.3, -0.5, 1.4], "r²SCAN+rVV10": [-0.95, 1.5, -3.2, -0.5, 1.4], "optB88-vdW": [-0.69, 1.59, -4.1, -1.3, 0.8], "RPBE": [-0.52, 1.73, -5.6, -2.5, -0.3], "bonds_at_the_saddle": "C–O 1.76 Å", "log10_prefactor": 12.7}, {"step": "CO* → CO(g)", "rev-vdW-DF2": [2.19, 2.19, -6.9, -2.9, -0.2], "r²SCAN+rVV10": [2.37, 2.37, -8.8, -4.5, -1.5], "optB88-vdW": [2.07, 2.07, -5.6, -1.8, 0.7], "RPBE": [1.63, 1.63, -0.9, 2.0, 4.0], "log10_prefactor": 16.3}]}, "the_precursor_alone": {"about": "One dose and purge of the precursor on the clean face at 400 °C, in rev-vdW-DF2's simulation.", "gases_given_off_less_taken_up_per_nm2": {"H2(g)": 23, "HCN(g)": 13, "CO(g)": 6.7, "Ru(Me-amd)2(CO)2(g)": -3.3}, "left_on_each_nm2": {"C2*": 6.0, "C*": 1.3, "CHC*": 0.058}, "one_of_its_routes": "Ru(Me-amd)2(CO)2(g) → Ru(s) + 4 HCN(g) + 2 CO(g) + 7 H2(g) + 2 C2*", "steps": [{"step": "Ru(Me-amd)2(CO)2(g) → Ru(Me-amd)2(CO)2*", "values": "as above"}, {"step": "Ru(Me-amd)2(CO)2* → Ru(Me-amd)2(CO)* + CO*", "values": "as above"}, {"step": "Ru(Me-amd)2(CO)* → Ru(Me-amd)2* + CO*", "values": "as above"}, {"step": "Ru(Me-amd)2* → Ru(CH3NC(CH3)NCH2)(Me-amd)* + H*", "values": "as above"}, {"step": "Ru(CH3NC(CH3)NCH2)(Me-amd)* → Ru(Me-amd)* + CH3NC(CH3)NCH2*", "values": "as above"}, {"step": "Ru(Me-amd)* → Ru(CH3NC(CH2)NCH3)* + H*", "values": "as above"}, {"step": "Ru(CH3NC(CH2)NCH3)* → Ru* + CH3NC(CH2)NCH3*", "values": "as above"}, {"step": "CH3NC(CH2)NCH3* → CH3NC(CH2)NCH2* + H*", "values": "as above"}, {"step": "CH3NC(CH2)NCH2* → CH3NC(CH2)NCH* + H*", "values": "as above"}, {"step": "CH3NC(CH3)NCH2* → CH3NC(CH3)NCH* + H*", "values": "as above"}, {"step": "CH3NC(CH2)NCH* → CH3NCCH2* + HCN*", "values": "as above"}, {"step": "CH3NC(CH3)NCH* → CH3CNCH3* + HCN*", "values": "as above"}, {"step": "CH3CNCH3* → CH3NCCH2* + H*", "values": "as above"}, {"step": "CH3NCCH2* → CH3NCCH* + H*", "times": "2", "values": "as above"}, {"step": "CH3NCCH* → CH2NCCH* + H*", "times": "2", "values": "as above"}, {"step": "CH2NCCH* → CHCNCH* + H*", "times": "2", "values": "as above"}, {"step": "CHCNCH* → CHNC* + CH*", "times": "2", "values": "as above"}, {"step": "CHNC* → CN* + CH*", "times": "2", "values": "as above"}, {"step": "CO* → CO(g)", "times": "2", "values": "as above"}, {"step": "CH* → C* + H*", "times": "2", "values": "as above"}, {"step": "CH* + C* → CHC*", "times": "2", "values": "as above"}, {"step": "CHC* → C2* + H*", "times": "2", "values": "as above"}, {"step": "CN* + H* → HCN*", "times": "2", "values": "as above"}, {"step": "HCN* → HCN(g)", "times": "4", "values": "as above"}, {"step": "2 H* → H2*, with no saddle by assumption", "times": "7", "values": "as above"}, {"step": "H2* → H2(g)", "times": "7", "values": "as above"}, {"step": "Ru* → Ru(s)", "values": "as above"}]}, "by_thermodynamics": {"about": "Each reactant's most favourable overall reaction by itself or with the film, whatever its rate, among the calculated solids and this network's gases, by rev-vdW-DF2's free energy at 300 °C.", "Ru(Me-amd)2(CO)2": {"reaction": "Ru(Me-amd)2(CO)2(g) → Ru(s) + 9/2 C(s) + CO2(g) + 2 N2(g) + 9/2 CH4(g)", "electronic energy, and free energy at 200, 300 and 400 °C with each gas at 1 bar, in eV": {"rev-vdW-DF2": [-3.36, -7.7, -8.5, -9.28], "r²SCAN+rVV10": [-3.4, -7.74, -8.54, -9.33], "optB88-vdW": [-3.38, -7.72, -8.52, -9.3], "RPBE": [-4.24, -8.58, -9.38, -10.17]}, "agreement": "The functionals agree on the sign at 300 °C, where they differ by up to 0.88 eV, or 10% of its mean size."}, "O3": {"reaction": "3/2 Ru(s) + O3(g) → 3/2 RuO2(s)", "electronic energy, and free energy at 200, 300 and 400 °C with each gas at 1 bar, in eV": {"rev-vdW-DF2": [-6.59, -5.51, -5.3, -5.09], "r²SCAN+rVV10": [-7.4, -6.32, -6.11, -5.9], "optB88-vdW": [-7.05, -5.96, -5.75, -5.54], "RPBE": [-5.23, -4.15, -3.94, -3.73]}, "agreement": "The functionals agree on the sign at 300 °C, where they differ by up to 2.17 eV, or 41% of its mean size."}}, "decomposition_in_the_gas": {"method": "Single points in Gaussian bases in our DFT code, on PBE0-D3(BJ) structures, for the single steps that a search with the learned potential OrbMol-v2 found likeliest. Saddles have transition-state theory's rates, and bonds that break without one a ceiling, from rejoining at every collision. The rates are for 10 Pa of the vapour in 100 Pa of N2, and are forward ones alone, so less is lost where the products rejoin. Surfaces, chains and routes of several steps aren't counted, and can be far faster. Against 5 measured rates of silanes' and aluminium alkyls' eliminations at high pressure, the rates were off by a mean factor of 18.1 in ωB97M-V, 19.8 in PBE0-D3(BJ) and 86.0 in r²SCAN-D4. As free-energy barriers, in ωB97M-V, 8 differences between them of over 0.2 eV (0.68 on average) were 29% off, and 100% had the right sign. So ωB97M-V missed our pass mark (tenfold, with differences under 50% off and 85% right in sign). No transition metal's rate was checked, nor the slowing at low pressure. These rates aren't in the simulation.", "Ru(Me-amd)2(CO)2": {"fastest_at_400_°C": "Ru(Me-amd)2(CO)2 → Ru(Me-amd)2(CO) + CO", "log10 of a ceiling on the calculated channels' forward rate per second at 200, 300 and 400 °C": {"ωB97M-V": [0.5, 3.6, 5.7], "PBE0-D3(BJ)": [-1.7, 1.6, 4.0], "r²SCAN-D4": [-1.7, 2.1, 3.8], "ωB97M(2)": [-1.5, 2.0, 4.4], "CCSD(T)": [-0.5, 2.7, 5.0]}}, "O3": {"fastest_at_400_°C": "O3 → O2 + O", "log10 of a ceiling on the calculated channels' forward rate per second at 200, 300 and 400 °C": {"ωB97M-V": [0.5, 1.8, 2.7], "PBE0-D3(BJ)": [0.5, 1.8, 2.7], "r²SCAN-D4": [-1.4, 0.2, 1.4], "ωB97M(2)": [0.3, 1.6, 2.5], "CCSD(T)": [-1.6, 0.1, 1.3]}}}}, "simulated_growth": {"about": "Simulated every 25 °C. Growth is the metal's atoms a nm² in the last cycle, and counts from 0.15. It's unlimited, as in chemical vapour deposition, if it's over 30 or if a dose of the precursor by itself still deposits over a quarter as much after 200 to 1,900 s of it, on the shared steps, which lack any traps or routes that this cycle's add. That deposit may then still be changing, by tenfold or more. What one reactant deposits otherwise is named at about that share, and etching is a net loss of the metal. Such rates assume an endless supply of gas. Self-limited growth needn't be saturated, since the cycle may clear the residues that stop a reactant by itself. A window is where growth is self-limited, the metal's share of the deposit is within 9 at.% of the film's, the precursor doesn't go on depositing with its residues, and no foreign solid is named. One is named only if it's favoured at the end of every dose (in unlimited growth, of the precursor's), among the elements and the incomplete set of compounds, nearly all binary, that were calculated. The face also has to hold over one atom a nm² of each of its foreign elements, even if only in whole ligands, so a solid may be favoured within a window too. Of several, the one that gains most for each of its atoms is named, though another may be more stable. All four functionals put every checked deposition from a halide, a carbonyl or RuO4 too far uphill, by about half of its enthalpy's mean size, so a lack of growth, or etching, may be false even where they agree.", "doubt": "As the precursor lands, a ligand already lets go of much of its hold on the metal, so its binding includes that, and its first barriers aren't those of the whole molecule. Whether a search finds such a form is partly chance, and can make similar precursors' binding differ by over 2 eV. The precursor's carbon has no sink in the model's main runs, so any that stays shuts the face, and limits the growth by assumption. A lack of deposition by the precursor alone, or a window's upper end, is therefore no sign that it's stable. In the other limit, if its carbon can also become graphite with no barrier, which may be too easy, the precursor alone first goes on depositing at 125 °C in rev-vdW-DF2. Only bare C atoms and chains become graphite, so any other fragments can jam the face, and delay that by over 100 K. RuO3 leaves as fast as its vapour pressure in the model allows at 650 °C in r²SCAN+rVV10. That rate is an upper bound, and the pressure can be several powers of ten off, so any etching, onset or end of growth there is unsure. Up to 400 °C the film is etched as RuO4 in only some functionals (375 to 400 °C in RPBE), so that may be their error. Near or below the simulated amounts of O*, DFT's layers rebuild the face or react, so their saturation is unsure, and a real face may go on reacting. Whether rev-vdW-DF2 has a window rests on which adsorbates are assumed to crowd each other.", "rev-vdW-DF2": {"outcomes": {"50 to 200 °C": "no growth of Ru, with solid RuO2 favoured", "225 to 625 °C": "self-limited growth", "650 °C": "etching"}, "°C": [100, 150, 200, 250, 300, 350, 400], "Ru in a cycle": [0, 0, 0, 3.8, 5.2, 5.7, 5.5], "Ru from the precursor alone, with no sink for its carbon": [0.015, 0, 0, 0, 0, 0, 0], "Ru from the precursor alone, if its residues can form solids, and its carbon graphite, with no barrier": [0.049, 1.7, 23, 120, 560, 2300, 7700], "earlier_cycles_that_did_grow_where_the_last_doesn't,_if_ten_or_more": {"200 °C": 17}, "C left in broken ligands by its first dose": [8.9, 9.7, 14, 15, 15, 14, 13], "at_200_°C_where_the_cycles_give_no_growth": {"left_on_each_nm2": {"O*": 14, "NO*": 3.1, "CN*": 2.9, "Ru(CH3NC(CH2)NCH3)(Me-amd)*": 0.29}, "most_limiting_step": "The face is still slowly filling with O, of which the doses remove less than they bring."}}, "r²SCAN+rVV10": {"outcomes": {"50 to 250 °C": "no growth of Ru, with solid RuO2 favoured", "275 to 650 °C": "self-limited growth"}, "°C": [100, 150, 200, 250, 300, 350, 400], "Ru in a cycle": [0, 0, 0, 0.014, 4.1, 5.7, 5.8], "Ru from the precursor alone, with no sink for its carbon": [0, 0.011, 0, 0, 0, 0, 0], "Ru from the precursor alone, if its residues can form solids, and its carbon graphite, with no barrier": [0, 0.053, 2.1, 27, 94, 240, 2000], "still_changing_in_the_last_cycle": "275 °C", "earlier_cycles_that_did_grow_where_the_last_doesn't,_if_ten_or_more": {"250 °C": 42}, "C left in broken ligands by its first dose": [8.9, 8.8, 11, 14, 15, 15, 14], "at_250_°C_where_the_cycles_give_no_growth": {"left_on_each_nm2": {"O*": 14, "CN*": 3.4, "NO*": 2.0, "N*": 0.72}, "most_limiting_step": "HCN* → HCN(g), in the dose and purge of Ru(Me-amd)2(CO)2. Its barrier on the bare face is 2.66 eV. Made ten times faster both ways, it raises the growth a few cycles later from 0.014 to 2.6, the most of 2 tried that pile up no residue. Over the last 20 of 200 more cycles the mean growth is 3 with that haste, and 0.015 without."}}, "optB88-vdW": {"outcomes": {"50 to 200 °C": "no growth of Ru, with solid RuO2 favoured", "225 to 625 °C": "self-limited growth", "650 °C": "etching"}, "°C": [100, 150, 200, 250, 300, 350, 400], "Ru in a cycle": [0, 0, 0, 4.0, 5.5, 5.7, 5.6], "Ru from the precursor alone, with no sink for its carbon": [0.012, 0, 0, 0, 0, 0, 0], "Ru from the precursor alone, if its residues can form solids, and its carbon graphite, with no barrier": [0.063, 2.7, 32, 400, 3200, 17000, 55000], "earlier_cycles_that_did_grow_where_the_last_doesn't,_if_ten_or_more": {"200 °C": 42}, "C left in broken ligands by its first dose": [9.2, 11, 15, 15, 15, 14, 14], "at_200_°C_where_the_cycles_give_no_growth": {"left_on_each_nm2": {"O*": 14, "CN*": 2.0, "NO*": 1.8, "Ru(CH3NC(CH2)NCH3)(Me-amd)*": 0.73}, "most_limiting_step": "The face is still slowly filling with C, of which the doses remove less than they bring."}}, "RPBE": {"outcomes": {"50 to 250 °C": "no growth of Ru, with solid RuO2 favoured", "275 to 350 °C": "no growth of Ru", "375 to 650 °C": "etching"}, "°C": [100, 150, 200, 250, 300, 350, 400], "Ru in a cycle": [0, 0, 0, -0.014, -0.035, -0.11, -0.22], "Ru from the precursor alone, with no sink for its carbon": [0, 0.0063, 0, 0, 0, 0, 0], "Ru from the precursor alone, if its residues can form solids, and its carbon graphite, with no barrier": [0, 0.0067, 0, 0, 0, 0, 0], "C left in broken ligands by its first dose": [4.0, 4.0, 4.7, 4.1, 3.3, 2.6, 1.8], "at_350_°C_where_the_cycles_give_no_growth": {"left_on_each_nm2": {"O*": 8.6, "N*": 0.94}}}, "rev-vdW-DF2, if every adsorbate crowds every other": {"50 to 100 °C": "no growth of Ru, with solid RuO2 favoured", "125 to 225 °C": "no growth of Ru, with solid C favoured", "250 to 275 °C": "no growth of Ru, with solid RuO2 favoured", "300 to 325 °C": "self-limited growth, with solid C favoured", "350 to 475 °C": "no growth of Ru, with solid RuO2 favoured", "500 °C": "etching, with solid RuO2 favoured", "525 to 650 °C": "etching"}}, "one_simulated_cycle": {"about": "Cycle 6 of rev-vdW-DF2's simulation at 325 °C, on each nm². Only the largest amounts are given.", "doses": [{"dose": "Ru(Me-amd)2(CO)2", "gases_given_off_less_taken_up": {"H2(g)": 39, "HCN(g)": 23, "CO(g)": 17, "Ru(Me-amd)2(CO)2(g)": -5.7, "CO2(g)": 3.3, "H2O(g)": 0.45}, "left_after_its_purge": {"C2*": 5.1, "CHC*": 1.4, "C*": 0.9, "CH*": 0.052}}, {"dose": "O3", "gases_given_off_less_taken_up": {"O2(g)": 23000000, "O3(g)": -16000000, "CO2(g)": 14, "H2O(g)": 0.72, "H2(g)": 0.0087}, "left_after_its_purge": {"O*": 13}}]}, "simulated_window_up_to_400_°C": {"rev-vdW-DF2": "225 to 400 °C", "r²SCAN+rVV10": "275 to 400 °C", "optB88-vdW": "225 to 400 °C", "RPBE": "none", "agreement": "The functionals disagree on whether there is one.", "rev-vdW-DF2, if every adsorbate crowds every other": "none", "rev-vdW-DF2, if the steps whose tops weren't found have no barrier": "225 to 400 °C", "what the precursor's own deposition leaves of each window if its carbon can also become graphite with no barrier": {"rev-vdW-DF2": "none", "r²SCAN+rVV10": "none", "optB88-vdW": "none"}, "caveat": "Within rev-vdW-DF2's window, a long dose of the precursor by itself favours solid C. It might go on decomposing on that solid, which the model can't show, so a real window may end far lower.", "solids_within_a_cycle": "At 325 °C rev-vdW-DF2 favours solid C after Ru(Me-amd)2(CO)2, by 0.78 eV an atom; and RuO2 after O3, by 0.69 eV an atom. The model keeps such atoms on top, for another dose to remove, so a real film may be less pure, or that solid."}}